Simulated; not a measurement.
{"formula": "Zr5FeRh2", "space_group": "Pbam", "property": "Mössbauer parameters", "of": {"nucleus": "57Fe"}, "method": {"name": "r²SCAN", "program": "dft", "known_error": "In our tests its isomer shifts missed 37 measured ones by 0.07 mm/s on average, and its splittings were typically a quarter off, but far more in FeSi, FeP and FeSe and where d orbitals are nearly degenerate."}, "notes": ["The parameters are for atoms at rest. Velocities are for the γ ray of 14.41 keV. The splitting has the sign of eQVzz, for the excited level's tabulated quadrupole moment Q of +160 mb (Stone, IAEA, INDC(NDS)-0833, 2021).", "The isomer shift is against α-iron, at room temperature, from the density at the nucleus by a straight line that is fitted to the measured shifts of 37 sites.", "The remaining notes are on the crystal's structure and ground state.", "r²SCAN puts the magnetic metals Cr, Fe and Co too low in energy beside many of their compounds, so one that has been made can seem unstable, most of all where that element is among its competing phases."], "values": {"sites": {"Fe": {"isomer_shift_mm_per_s": -0.7, "quadrupole_splitting_mm_per_s": 2.37, "Vzz_1e21_V_per_m2": 13.8, "asymmetry": 0.43, "Vzz_axis": "towards a neighbouring Zr"}}}, "structure": {"cell": {"a": 7.066, "b": 10.21, "c": 4.269}, "sites": [["Zr", "2a", 0, 0, 0], ["Zr", "4g", 0.1478, 0.2982, 0], ["Zr", "4h", 0.1806, 0.5837, 0.5], ["Fe", "2c", 0, 0.5, 0], ["Rh", "4h", 0.073, 0.8487, 0.5]], "relaxed_in": "r²SCAN", "starting_structure": "a calculated one from the Alexandria database"}, "ground_state": {"method": "r²SCAN", "program": "dft", "energy_above_hull_meV_per_atom": 110, "magnetic_order": "none"}, "notes_on_the_results": {"notes": ["By Löwdin's projections, Fe's d orbitals hold 7.02 electrons, and dxy + dx²−y² − (dxz + dyz)/2 − dz² is −0.02, with z along the axis of Vzz. These counts move charge from anions to cations, so they compare only between sites with like neighbours, and to about 0.03 electron. A positive imbalance makes Vzz more positive, but uneven p orbitals, which aren't counted, often outweigh it."]}, "run_times": {"this_property": ["r²SCAN single point with electric field gradients, 2 runs (16 atoms): 8 s (288 k-points) and 50 s (600 k-points) on 16 vCPUs.", "r²SCAN single point (16 atoms, 288 k-points): 34 s on 16 vCPUs (Intel Xeon).", "Together these used 25 vCPU-minutes."]}}